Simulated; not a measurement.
{"formula": "LaAgCdAs2", "space_group": "P3m1", "property": "orbital make-up of the electronic states", "method": {"name": "r²SCAN, with Löwdin's projections of the states", "program": "our DFT code", "known_error": "In our tests on 61 crystals, our DFT code and VASP agreed within 0.05 eV on a centre and 1 point on a share nine times in ten, but another choice of orbitals often changes a share by 10 to 60% of itself, and typically moves a centre by 0.1 eV, or by 0.3 for an early metal's d and 0.7 for a metal's p."}, "notes": ["Our DFT code projects the states on free atoms' orbitals, made orthogonal by Löwdin's method, and our own script averages over energy, so counts and shares are approximate.", "A shell's centre is the mean energy of the middle 80% of its filled states, over all its element's atoms, and its marks are the means around their 10% and 90% points. Its count includes its share of the bonds, so a formally empty shell has one too.", "In our tests against measurement (in arXiv:1505.05245 and arXiv:2007.11150), r²SCAN put the d states of Zn and Cd 1.6 to 3.2 eV too high.", "Energies are from the valence-band top, and states are counted down to −12 eV, or −17 for La 5d, Cd 4d, As 4s and As 4p. A shell may have gaps between its marks, so its centre is a mean and needn't be a level. Weight in a distant band can pull a mark far out, and the centre too.", "The shares of the highest filled and the lowest empty state are means over any states that are degenerate with them. Those within 0.3 eV can differ, since a flatter band nearby can outweigh that state.", "The rest of the states lies in shells that aren't named, such as most elements' outer s, or in no orbital, as between the atoms. At the lowest empty state it is so large that the named shells are a poor description. Most metals' empty p shells aren't projected on, so their neighbours' counts and shares take in part of that weight.", "The d shell of La is wide enough to take in part of the neighbours' states, so its weight in the filled states can be too high.", "The f shell of La is empty in the free atom, so its count is mixed in from other states, and its weight in the filled states depends much on the projection.", "r²SCAN puts the empty f levels of La too low, so their share of the lowest empty states can be too high."], "values": {"filled_shells": {"La 5d": {"electrons_per_atom": 2.0, "centre_eV": null, "lower_mark_eV": null, "upper_mark_eV": -1.0}, "La 4f": {"electrons_per_atom": 0.2, "centre_eV": -1.52, "lower_mark_eV": -5.0, "upper_mark_eV": -0.5}, "Ag 4d": {"electrons_per_atom": 9.8, "centre_eV": -4.52, "lower_mark_eV": -5.1, "upper_mark_eV": -3.0}, "Cd 4d": {"electrons_per_atom": 10.0, "centre_eV": -9.07, "lower_mark_eV": -9.5, "upper_mark_eV": -8.7}, "As 4s": {"electrons_per_atom": 1.6, "centre_eV": -10.81, "lower_mark_eV": -11.3, "upper_mark_eV": -7.1}, "As 4p": {"electrons_per_atom": 4.2, "centre_eV": -2.55, "lower_mark_eV": -5.0, "upper_mark_eV": -0.9}}, "shares_within_0.3_eV_of_the_valence_band_top_percent": {"As 4p": 66, "La 4f": 11, "Ag 4d": 10, "La 5d": 7, "Cd 4d": 1, "the rest": 4}, "shares_within_0.3_eV_of_the_conduction_band_bottom_percent": {"La 5d": 56, "As 4p": 9, "La 4f": 5, "As 4s": 5, "Ag 4d": 2, "the rest": 23}, "shares_of_the_highest_filled_state_percent": {"As 4p": 70, "La 4f": 14, "Ag 4d": 10, "La 5d": 3, "Cd 4d": 1, "the rest": 2}, "shares_of_the_lowest_empty_state_percent": {"As 4s": 30, "La 5d": 9, "As 4p": 8, "La 4f": 1, "the rest": 51}}, "structure": {"cell": {"a": 4.429, "c": 7.159}, "sites": [["La", "1a", 0, 0, 0], ["Ag", "1b", "1/3", "2/3", 0.3455], ["Cd", "1c", "2/3", "1/3", 0.6052], ["As", "1b", "1/3", "2/3", 0.7471], ["As", "1c", "2/3", "1/3", 0.2253]], "relaxed_in": "r²SCAN", "starting_structure": "a calculated one, made by putting other elements into a structure from the Materials Project or the Crystallography Open Database and relaxing it with the learned potential PET-OMat"}, "ground_state": {"method": "r²SCAN", "program": "our DFT code", "energy_above_hull_meV_per_atom": 0, "magnetic_order": "none"}, "notes_on_the_results": {"notes": ["Part of La 5d lies far down, among the s bands, which pull its lower mark down to −9.3 eV, and can pull its centre too, which comes out at −3.07 eV, so neither is given as a value.", "The remaining notes are on the crystal's structure and ground state.", "At its size, the gap in r²SCAN is typically 20 to 40% too narrow, by our tests, and can be under half the real one."]}, "run_times": {"this_property": ["Our DFT code, r²SCAN single point with density of states (5 atoms, 256 k-points, 1,800-point k-mesh for the density of states): 50 s on 4 vCPUs (Intel Xeon)."]}}